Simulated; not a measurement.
{"title": "AsH₂C(CH₃)₃(g) → AsHC(CH₃)₃* + H*, at an adatom and the nearest rest atom (bare Si and bare Si) on Si(111)-2×2 with adatoms", "sort": "dissociative adsorption", "process": "epitaxy on Si from the vapour, or its doping, pretreatment or contamination", "equation": "AsH₂C(CH₃)₃(g) → AsHC(CH₃)₃* + H*", "surface": "Si(111)-2×2 with adatoms: one adatom over a second-layer atom (the T4 site) and one rest atom in each 2×2 unit, as a model of the clean face's larger reconstruction. It is clean. The site is an adatom and the nearest rest atom (Si and Si), which are bare. In the equation, * marks a group on the surface.", "molecules": ["tert-butylarsine"], "series": [{"series": "dissociative adsorption, as the reaction changes (crystal: Si; face: (111)-2×2 with adatoms; cover of the other sites: none; at an adatom and the nearest rest atom (bare Si and bare Si))", "what_changes": "the reaction", "here": "AsH₂C(CH₃)₃(g) → AsHC(CH₃)₃* + H*"}, {"series": "dissociative adsorption, as the face changes (reaction: AsH₂C(CH₃)₃(g) → AsHC(CH₃)₃* + H*; crystal: Si; cover of the other sites: none)", "what_changes": "the face", "here": "(111)-2×2 with adatoms, at an adatom and the nearest rest atom (bare Si and bare Si)"}, {"series": "dissociative adsorption, as the crystal changes (reaction: AsH₂C(CH₃)₃(g) → AsHC(CH₃)₃* + H*; face: (111)-2×2 with adatoms; cover of the other sites: none; site: an adatom and the nearest rest atom)", "what_changes": "the crystal", "here": "Si, at an adatom and the nearest rest atom (bare Si and bare Si)"}], "method": {"slab": "The slab has 8 atomic layers, and was built at the bulk's r²SCAN+rVV10 lattice constants. Its lowest two layers are held, as is the underside's ending of H. The top's reconstruction and cover were chosen, and weren't tested against others. For this record DFT relaxed all but the 36 held atoms of the slab's 111 (Si₉₉H₁₂), in a periodic cell of 13.31 by 13.31 Å at 60° (1.54 nm²) that is 32.5 Å high. Any DFT that went into making the slab beforehand, as for its lattice constants, was done in our DFT code, another plane-wave PAW code.", "dft": "Plane-wave PAW DFT in VASP 6.6.1, with a cutoff of 500 eV, a 2×2 mesh of k-points shifted from Γ by 0.5 and 0.5 of a step, Gaussian smearing of 0.02 eV and a dipole correction. Each gas is one molecule in a box, at the same cutoff. The PAW datasets are VASP's As_d, C_GW_new, H_GW and Si, whose projectors are applied in real space on slabs. Structures were converged on r²SCAN+rVV10's own forces, to 0.03 eV/Å unless a doubt says otherwise, by our optimiser, in which a learned potential only chooses the next point. Each energy is then a single point from a fresh start, with its total moment held at a whole number. Where a closed shell on a slab had orbitals that polarise easily, or a narrow gap, a start with opposed moments was tried too, and a triplet if that won, if the gap was narrow or, in r²SCAN+rVV10, if one atom had filled and empty levels close together. A molecule with a small gap was tried at other total moments. Other methods began from r²SCAN+rVV10's moments, and on a slab kept an open shell's total. The lowest state is given, and that search can miss a lower one. The values in HSE06-D3(BJ), rev-vdW-DF2 and RPBE are such single points on r²SCAN+rVV10's structures, and not those methods' own minima or saddles. RPBE has no dispersion term, so can put a state that dispersion binds, as it does a large adsorbed molecule, far too high. Short launches in RPBE start each run, seed its spins, and print the charges of r²SCAN+rVV10's orbitals, which they then hold still. Their energies and forces, of which VASP can warn, aren't used.", "search": "Paths were searched with the potential PET-MAD (PET-MAD-S 1.6, learned from r²SCAN without spin), with D3(BJ) added. From 4 choices of reacting atoms it relaxed 106 poses with the bonds half made, tried to climb from 16 of them to saddles, and drove the bonds from 10 other starts, and found 25 paths, repeats included. The choices were of these sorts: AsHC(CH₃)₃ goes to the Si adatom and H to the Si rest atom; AsHC(CH₃)₃ goes to the Si rest atom and H to the Si adatom. 2 of the lowest paths were then tried in DFT. The record gives one that runs downhill from the gas if there is one, and otherwise the lowest, preferring those without side reactions. Each saddle has a negative curvature in DFT, and was followed down on both sides. A lower path, or another reaction altogether, may exist. Any barrier between the gas and the path's start wasn't searched for in DFT.", "zero_point_terms": "They are harmonic, from the vibrations of 13 atoms at and around the reacting bonds, with all the others held. Each is for r²SCAN+rVV10's own states, and needn't suit a method whose value is between others. None is given for a value whose free molecule isn't wholly among those atoms. DFT's are from central differences of 0.03 Å, which soften the turning of an X–H, so that a free H₂'s or HF's reads up to about 200i cm⁻¹. "}, "known_errors": ["This sort of step missed our check against measurements. Against 3 measured activation energies of hydrides' and HCl's sticking on Si(001) and Ge(001), with zero-point terms added and the lowest of our mechanisms for each, r²SCAN+rVV10 was off by 0.33 eV on average (98% of their mean size), and too low in each. On the same structures the error was 0.26 eV (77%) in HSE06-D3(BJ), 0.21 eV (62%) in rev-vdW-DF2, 0.19 eV (57%) in RPBE. An apparent activation energy of sticking is only a rough measure of the saddle's energy from the gas. These checks, and any counts of repeated searches, are from calculations in our DFT code, another code. On our DFT code's structures for 81 cases, VASP's barriers and energies differed from that code's by a mean 0.016 eV in r²SCAN+rVV10 (1.4% of their mean size), by 0.009 eV or less in HSE06-D3(BJ) and RPBE (under 1%), and by 0.031 eV in rev-vdW-DF2 (3%). In the 38 quickest of 64 cases that were repeated whole, r²SCAN+rVV10's values differed by a median 0.013 eV (1%). But three of those searches ended with another path or site, and had values up to fourfold, or 1.5 eV, apart.", "In 94 random steps of this kind, a second search with two to four times the tries found a path more than 0.1 eV lower, or one with no barrier, in 6, where barriers averaged 1.0 eV. Six slower ones hadn't ended, and neither search can find a mechanism that wasn't among its routes.", "In our DFT code, a finer k-mesh moved barriers and reaction energies by under 0.01 eV on average (under 1%), and by 0.17 eV at most.", "Energies are electronic ones, extrapolated to no smearing, with no zero-point, thermal or entropy terms and no spin–orbit coupling. They hold for this slab and coverage, and the slab's size wasn't varied for this case."], "doubts": ["Some of these results are doubtful; see the notes after them."], "reacting_bonds": {"site_and_mechanism": "AsHC(CH₃)₃ goes to the Si adatom and H to the Si rest atom", "bonds_to_form": ["As112–Si110", "H126–Si3"], "bonds_to_break": ["As112–H126"]}, "outcome": "One saddle was found on the path.", "values": [{"quantity": "barrier", "definition": "The energy of the saddle less that of the adsorbed complex. The path itself starts 0.08 eV above the latter, and no barrier between those two was calculated.", "eV": {"r²SCAN+rVV10": 0.18, "HSE06-D3(BJ)": 0.27, "rev-vdW-DF2": 0.04, "RPBE": -0.02}, "agreement": "The slab's 3 methods with dispersion span 0.23 eV, or 128% of r²SCAN+rVV10's value.", "zero_point_term_to_add_eV": {"r²SCAN+rVV10": -0.07}}, {"quantity": "saddle's energy from the gas", "definition": "The energy of the saddle less that of the reactants apart. It's negative where the saddle lies below the gas's level.", "eV": {"r²SCAN+rVV10": -0.7, "HSE06-D3(BJ)": -0.93, "rev-vdW-DF2": -0.62, "RPBE": 0.11}, "agreement": "The slab's 3 methods with dispersion agree on the sign, and span 0.31 eV, or 44% of r²SCAN+rVV10's value. RPBE, without dispersion, has the opposite sign to r²SCAN+rVV10."}, {"quantity": "reverse barrier", "definition": "The energy of the saddle less that of the path's end.", "eV": {"r²SCAN+rVV10": 1.63, "HSE06-D3(BJ)": 1.59, "rev-vdW-DF2": 1.48, "RPBE": 1.66}, "agreement": "The slab's 3 methods with dispersion span 0.15 eV, or 9% of r²SCAN+rVV10's value.", "zero_point_term_to_add_eV": {"r²SCAN+rVV10": -0.08}}, {"quantity": "largest rise", "definition": "Each method's own largest rise from one state to a later one, between the reactants and the products, among the states that it calculated. In r²SCAN+rVV10 it's from the adsorbed complex to the saddle.", "eV": {"r²SCAN+rVV10": 0.18, "HSE06-D3(BJ)": 0.27, "rev-vdW-DF2": 0.04, "RPBE": 0.13}, "agreement": "The slab's 3 methods with dispersion span 0.23 eV, or 128% of r²SCAN+rVV10's value.", "zero_point_term_to_add_eV": {"r²SCAN+rVV10": -0.07}}, {"quantity": "adsorption energy", "definition": "The energy of the adsorbed complex less that of the reactants apart. It's negative where the gas binds, before it reacts. Only places near the reacting sites were searched.", "eV": {"r²SCAN+rVV10": -0.88, "HSE06-D3(BJ)": -1.2, "rev-vdW-DF2": -0.66, "RPBE": 0.13}, "agreement": "The slab's 3 methods with dispersion agree on the sign, and span 0.54 eV, or 61% of r²SCAN+rVV10's value. RPBE, without dispersion, has the opposite sign to r²SCAN+rVV10."}, {"quantity": "reaction energy", "definition": "The energy of the path's end less that of the reactants apart. It's negative where the step releases energy. The product is the minimum in which this path ends, and may not be the lowest.", "eV": {"r²SCAN+rVV10": -2.33, "HSE06-D3(BJ)": -2.52, "rev-vdW-DF2": -2.11, "RPBE": -1.55}, "agreement": "The slab's 3 methods with dispersion agree on the sign, and span 0.41 eV, or 18% of r²SCAN+rVV10's value. RPBE, without dispersion, has the same sign as r²SCAN+rVV10."}], "rate_constants": {"about": "log₁₀ of rates in s⁻¹ over one saddle at one site, by harmonic transition-state theory. Each takes its method's energies, and r²SCAN+rVV10's quantum vibrations of the atoms that the zero-point terms cover, with those under 50 cm⁻¹ raised to that. The spread is that of the methods with dispersion. It isn't the whole error, since tunnelling, other paths, anharmonic motion and the other atoms' entropy are left out. None is given where a barrier is too low for the theory, or from a molecule that the method binds by under 3kT. They haven't been checked against measurements, and aren't rates of growth or etching.", "tables": [{"of": "From the adsorbed complex over the saddle. The molecule can desorb instead, so this doesn't rank gases by how readily they react.", "rates": [{"celsius": 400, "log10_per_second": {"r²SCAN+rVV10": 11.5, "HSE06-D3(BJ)": 10.7, "rev-vdW-DF2": null, "RPBE": null}}, {"celsius": 600, "log10_per_second": {"r²SCAN+rVV10": 11.7, "HSE06-D3(BJ)": 11.1, "rev-vdW-DF2": null, "RPBE": null}}, {"celsius": 800, "log10_per_second": {"r²SCAN+rVV10": 11.8, "HSE06-D3(BJ)": 11.3, "rev-vdW-DF2": null, "RPBE": null}}, {"celsius": 1000, "log10_per_second": {"r²SCAN+rVV10": 11.9, "HSE06-D3(BJ)": 11.5, "rev-vdW-DF2": null, "RPBE": null}}]}, {"of": "Backwards from the path's end over the saddle.", "rates": [{"celsius": 400, "log10_per_second": {"r²SCAN+rVV10": 1.0, "HSE06-D3(BJ)": 1.3, "rev-vdW-DF2": 2.2, "RPBE": 0.8}, "spread_in_decades": 1.2}, {"celsius": 600, "log10_per_second": {"r²SCAN+rVV10": 3.8, "HSE06-D3(BJ)": 4.0, "rev-vdW-DF2": 4.6, "RPBE": 3.6}, "spread_in_decades": 0.8}, {"celsius": 800, "log10_per_second": {"r²SCAN+rVV10": 5.5, "HSE06-D3(BJ)": 5.7, "rev-vdW-DF2": 6.2, "RPBE": 5.3}, "spread_in_decades": 0.7}, {"celsius": 1000, "log10_per_second": {"r²SCAN+rVV10": 6.7, "HSE06-D3(BJ)": 6.8, "rev-vdW-DF2": 7.2, "RPBE": 6.5}, "spread_in_decades": 0.5}]}]}, "notes": ["A separate search over sites and conformers found no product of this equation alone that lies more than 0.05 eV below this path's.", "In the potential, 1 of the 25 paths that were found reached the product with no saddle.", "HSE06-D3(BJ)'s values, and any that build on them, are less sure for the adsorbed complex, where r²SCAN+rVV10's gap is under 0.3 eV, since exact exchange on so few k-points can open a false gap.", "HSE06-D3(BJ)'s exact exchange is on VASP's coarser grid (PRECFOCK = Fast). "], "states": {"about": "All of these are r²SCAN+rVV10's, unless a key names another method. An atom's number is its place in the cell, and a bonded neighbour is any atom within about 1.3 times the sum of the covalent radii, which at a saddle can be a mere contact. Energies count from the surface before the step, with any arriving gas far away. An imaginary wavenumber is from DFT's curvature along a direction that the optimiser's model gave, so its size is roughly a lower limit. Stiff vibrations are the harmonic ones above 1300 cm⁻¹, of the atoms around the reacting bonds alone. An atom's moment is that within its Voronoi cell. A slab's gap and edges are those of the whole thin slab at its k-points, surface states and underside included, so they aren't the material's own. Those points omit Γ, so they can overstate even the slab's gap, and serve only to compare states. Where a molecule has no bound empty level, its LUMO is a state of its box. The dipole is the whole cell's, and is positive where its positive end is on top. Bader's charges are left out where their basins were doubtful, and on a slab with covalent bonds between like atoms, where their signs can mislead. Hirshfeld's are on another scale, and are usually several times smaller. ", "in_order": [{"state": "the surface before the step", "is": "a minimum", "bonded_neighbours_Å": {"Si3": "Si15 2.35, Si17 2.35, Si14 2.35", "Si110": "Si16 2.40, Si2 2.47, Si4 2.47, Si6 2.47"}, "hirshfeld_charges_e": {"Si3": -0.12, "Si110": 0.06}, "gap_eV": {"r²SCAN+rVV10": 0.79, "HSE06-D3(BJ)": 1.11}, "band_edges_from_the_vacuum_eV": {"r²SCAN+rVV10": {"highest_filled": -5.13, "lowest_empty": -4.34}, "HSE06-D3(BJ)": {"highest_filled": -5.26, "lowest_empty": -4.15}}, "dipole_e_Å": -0.23}, {"state": "the arriving gas", "is": "a molecule of AsC₄H₁₁", "lengths_Å": {"As112–H126": 1.52}, "stiff_vibrations_per_cm": [2152, 2167], "bonded_neighbours_Å": {"As112": "H126 1.52, H127 1.52, C113 2.01", "H126": "As112 1.52"}, "hirshfeld_charges_e": {"As112": 0.11, "H126": -0.04}, "homo_lumo_gap_eV": {"r²SCAN+rVV10": 5.73, "HSE06-D3(BJ)": 5.98}}, {"state": "the adsorbed complex", "is": "a minimum off the path, the lowest that was found with the gas whole, which may lie at another site", "energy_eV": -0.88, "lengths_Å": {"As112–H126": 1.51, "As112–Si3": 2.41, "As112–Si14": 3.45}, "stiff_vibrations_per_cm": [2162, 2208], "bonded_neighbours_Å": {"Si3": "Si17 2.34, Si15 2.34, Si14 2.34, As112 2.41", "Si14": "Si3 2.34, Si26 2.38, Si2 2.40, Si12 2.40", "As112": "H127 1.51, H126 1.51, C113 1.99, Si3 2.41", "H126": "As112 1.51"}, "hirshfeld_charges_e": {"Si3": 0.04, "Si14": 0.0, "As112": 0.29, "H126": 0.0}, "moments_muB": {"cell": 2.0, "Si109": 0.3, "Si110": 0.29, "Si2": 0.12, "Si12": 0.12}, "gap_eV": {"r²SCAN+rVV10": 0.16, "HSE06-D3(BJ)": 0.38}, "dipole_e_Å": 0.58, "other_bonds_since_the_reactants": "Si3–As112 formed"}, {"state": "the path's start", "is": "a minimum", "energy_eV": -0.8, "lengths_Å": {"As112–Si110": 2.51, "H126–Si3": 3.75, "As112–H126": 1.51}}, {"state": "the saddle", "is": "a saddle", "energy_eV": -0.7, "lengths_Å": {"As112–Si110": 2.47, "H126–Si3": 2.15, "As112–H126": 1.64}, "angles_deg": {"H126–As112–Si110": 100, "As112–H126–Si3": 158}, "stiff_vibrations_per_cm": [2135], "bonded_neighbours_Å": {"Si3": "Si14 2.35, Si17 2.35, Si15 2.35", "Si110": "Si2 2.43, Si6 2.44, Si4 2.56, Si16 2.57, As112 2.47", "As112": "H127 1.52, H126 1.64, C113 2.00, Si110 2.47", "H126": "As112 1.64"}, "hirshfeld_charges_e": {"Si3": -0.09, "Si110": 0.03, "As112": 0.22, "H126": -0.03}, "gap_eV": {"r²SCAN+rVV10": 0.76, "HSE06-D3(BJ)": 1.08}, "dipole_e_Å": 0.51}, {"state": "the path's end", "is": "a minimum", "energy_eV": -2.33, "lengths_Å": {"As112–Si110": 2.37, "H126–Si3": 1.49, "As112–H126": 4.68}, "stiff_vibrations_per_cm": [2138, 2150], "bonded_neighbours_Å": {"Si3": "H126 1.49, Si15 2.34, Si14 2.34, Si17 2.34", "Si110": "As112 2.37, Si6 2.46, Si2 2.47, Si4 2.48, Si16 2.69", "As112": "H127 1.53, C113 2.03, Si110 2.37", "H126": "Si3 1.49"}, "hirshfeld_charges_e": {"Si3": 0.05, "Si110": 0.06, "As112": 0.07, "H126": -0.07}, "gap_eV": {"r²SCAN+rVV10": 0.69, "HSE06-D3(BJ)": 0.99}, "dipole_e_Å": 0.04}]}, "structures": {"about": "Positions in Å of the reacting groups and the atoms that hold them, with the vacuum along +z. The slab is periodic in its plane, so two bonded atoms may be printed a cell apart. The minima and saddles are r²SCAN+rVV10's.", "the path's start": "Si2 8.95 0.14 17.53; Si3 5.56 1.92 18.16; Si4 12.04 1.91 17.58; Si6 8.94 3.70 17.57; Si14 6.59 0.12 17.04; Si15 3.47 1.92 17.06; Si16 9.98 1.93 16.36; Si17 6.59 3.72 17.05; Si110 9.94 1.90 18.88; As112 9.16 1.55 21.24; C113 9.09 -0.30 21.99; C114 10.53 -0.77 22.14; H115 10.53 -1.79 22.55; H116 11.05 -0.81 21.18; H117 11.10 -0.13 22.82; C118 8.38 -0.23 23.34; H119 8.35 -1.24 23.78; H120 8.90 0.42 24.05; H121 7.34 0.11 23.24; C122 8.32 -1.18 21.01; H123 8.23 -2.19 21.44; H124 7.31 -0.81 20.82; H125 8.84 -1.28 20.06; H126 7.70 1.95 21.24; H127 9.64 2.36 22.42", "the saddle": "Si2 8.95 0.14 17.52; Si3 5.56 1.91 18.07; Si4 12.03 1.92 17.59; Si6 8.94 3.70 17.57; Si14 6.61 0.10 17.01; Si15 3.43 1.92 17.06; Si16 9.98 1.93 16.38; Si17 6.60 3.74 17.04; Si110 9.85 1.90 18.95; As112 8.15 1.69 20.73; C113 7.88 -0.01 21.75; C114 8.94 -0.09 22.84; H115 8.80 -1.01 23.42; H116 9.95 -0.11 22.42; H117 8.87 0.75 23.54; C118 6.47 0.04 22.33; H119 6.28 -0.89 22.88; H120 6.35 0.88 23.03; H121 5.71 0.13 21.55; C122 8.02 -1.18 20.78; H123 7.85 -2.12 21.32; H124 7.28 -1.13 19.97; H125 9.02 -1.23 20.34; H126 6.79 1.84 19.83; H127 7.98 2.72 21.83", "the path's end": "Si2 9.01 0.18 17.64; Si3 5.55 1.92 17.76; Si4 11.99 1.93 17.63; Si6 9.01 3.67 17.63; Si14 6.68 0.02 17.02; Si15 3.34 1.92 17.00; Si16 9.98 1.93 16.39; Si17 6.68 3.83 17.02; Si110 9.98 1.93 19.08; As112 9.68 2.00 21.43; C113 10.90 0.52 22.07; C114 12.30 0.60 21.47; H115 12.92 -0.19 21.90; H116 12.29 0.45 20.39; H117 12.77 1.56 21.69; C118 10.96 0.68 23.59; H119 11.58 -0.12 24.02; H120 11.42 1.64 23.87; H121 9.97 0.63 24.05; C122 10.23 -0.80 21.71; H123 10.81 -1.64 22.12; H124 9.22 -0.87 22.12; H125 10.17 -0.94 20.63; H126 5.53 1.92 19.25; H127 10.70 3.13 21.57"}, "notes_on_the_results": {"doubts": ["In the adsorbed complex the surface's own atoms have moments of 2.0 μB in all, which the surface before the step lacks. The values include that change.", "The total spin changes between the reactants apart and the adsorbed complex. The crossing between the spin states wasn't calculated, and may lie higher or slow the step."]}, "run_times": ["relaxations with the learned potential PET-MAD and D3(BJ) (111 atoms): 51 s on 8 vCPUs (AMD EPYC).", "search for the step's paths with the learned potential PET-MAD and D3(BJ) (127 atoms): 2,503 s on 16 vCPUs (AMD EPYC).", "r²SCAN+rVV10 relaxation in VASP, with the learned potential PET-MAD choosing the steps, 10 runs (111 to 127 atoms): 961 to 5,583 s each on 32 vCPUs (AMD EPYC, Intel Xeon).", "r²SCAN+rVV10 single point in VASP, after a rough start in RPBE, 13 runs (111 to 127 atoms): 507 to 7,882 s each on 32 vCPUs (AMD EPYC, Intel Xeon).", "r²SCAN+rVV10 relaxation of a molecule in VASP, with the learned potential PET-MAD choosing the steps (16 atoms): 1,611 s on 8 vCPUs (AMD EPYC).", "r²SCAN+rVV10 single point of a molecule in VASP, after a rough start in RPBE (16 atoms): 206 s on 8 vCPUs (AMD EPYC).", "r²SCAN+rVV10 search for saddles and their ends in VASP, with the learned potential PET-MAD choosing the steps (127 atoms): 87,963 s on 32 vCPUs (AMD EPYC).", "rev-vdW-DF2 single point of a molecule in VASP, after a rough start in RPBE (16 atoms): 117 s on 8 vCPUs (Intel Xeon).", "RPBE single point of a molecule in VASP, after a rough start in RPBE (16 atoms): 42 s on 8 vCPUs (Intel Xeon).", "HSE06-D3(BJ) single point of a molecule in VASP, after a rough start in RPBE (16 atoms): 48 s on 8 vCPUs (Intel Xeon).", "rev-vdW-DF2 single point in VASP, after a rough start in RPBE, 4 runs (111 to 127 atoms): 417 to 1,051 s each on 32 vCPUs (AMD EPYC, Intel Xeon).", "RPBE single point in VASP, after a rough start in RPBE, 4 runs (111 to 127 atoms): 262 to 726 s each on 32 vCPUs (AMD EPYC, Intel Xeon).", "HSE06-D3(BJ) single point in VASP, after a rough start in RPBE, 4 runs (111 to 127 atoms): 3,009 to 5,712 s each on 32 vCPUs (AMD EPYC, Intel Xeon).", "r²SCAN+rVV10 force constants by finite differences in VASP, 4 runs (111 to 127 atoms): 10,161 to 34,673 s each on 32 vCPUs (AMD EPYC, Intel Xeon).", "r²SCAN+rVV10 force constants by finite differences in VASP (16 atoms): 2,206 s on 8 vCPUs (Intel Xeon).", "search for the lowest product with the learned potential PET-MAD and D3(BJ) (127 atoms): 361 s on 16 vCPUs (Intel Xeon)."]}